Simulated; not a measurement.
{"formula": "As2SeS2", "space_group": "P2_1/c", "property": "point defect", "of": {"defect": "As vacancy", "site": ["As", "4e", 0.2881, 0.673, 0.9833]}, "method": {"name": "r²SCAN+rVV10 supercell at one k-point, searched from several starting structures in PBEsol, corrected for its size, and set against HSE06's band edges", "program": "VASP 6.6.1, with our DFT code for the band edges and the permittivity, and pydefect 0.10.1 for the correction", "known_error": "This sort of defect wasn't checked systematically, but donors' levels deeper than 0.1 eV were 0.4 eV from measured ones on average, and anion vacancies' 0.6 eV; formation energies were 0.5 eV off for Schottky and Frenkel pairs, nearly all in halides, and a like calculation of neutral oxygen vacancies was 0.8 eV off."}, "notes": ["Charges from +3 to −3 were calculated, in a supercell of 60 atoms whose images lie 9.5 Å apart. There, at one mean-value k-point, away from Γ, VASP relaxed 32 defect structures with PBEsol, and then, with r²SCAN+rVV10, the best at each charge that the defect held. A relaxation stops, often at its first step in the second functional, once it is predicted to gain under 4 meV more in the first or 8 meV in the second, and that gain is counted. One that runs out of steps may have up to 50 meV left. The size correction (after Kumagai and Oba) uses a static permittivity of 7.8 to 15.4 by axis. Of two sites it is on the one that is lowest at a charge of −3, by 0.23 eV in PBEsol. Its other charges were started only there, and on another site its levels may differ.", "The remaining notes are on the crystal's structure and ground state.", "The gap in r²SCAN+rVV10 is typically 20 to 30% too narrow, by our tests."], "caution": "Some of these results are doubtful; see the notes after them.", "values": {"host_band_gap_eV": 1.79, "stable_charges": [1, -1, -3], "transition_levels": [{"charges": "+1/-1", "above_valence_band_eV": 0.91, "below_conduction_band_eV": 0.88}, {"charges": "-1/-3", "above_valence_band_eV": 1.54, "below_conduction_band_eV": 0.25}], "formation_energy_with_fermi_level_at_valence_band_top_eV": {"+3": 1.08, "+2": 0.65, "+1": 0.41, "0": 1.42, "-1": 2.23, "-2": 3.98, "-3": 5.32}, "formation_energy_with_fermi_level_in_mid_gap_eV": 1.3, "growth_for_these_energies": {"favours_the_defect": "most", "chemical_potentials_from_elements_at_0_K_eV": {"As": -0.35}, "in_equilibrium_with": ["the phases into which the crystal would decompose, in its place", "elemental Se", "solid As₂S₃ from the Materials Project", "solid As₂Se₂S from our own calculations"]}, "opposite_growth": {"chemical_potentials_from_elements_at_0_K_eV": {"As": -0.12}, "in_equilibrium_with": ["the phases into which the crystal would decompose, in its place", "solid As₂S₃ from the Materials Project", "solid As₄S₄ from the Materials Project"], "adds_to_formation_energy_eV": 0.24}, "capture_of_a_carrier": {"charge_before": 0, "captures": "electron", "zero_phonon_line_eV": 0.98, "relaxation_energy_eV": 0.68, "mean_phonon_energy_meV": null, "huang_rhys_factor": null, "classical_barrier_to_nonradiative_capture_eV": null, "emission_peak_if_radiative_eV": null, "emission_width_at_300_K_eV": null}}, "structure": {"cell": {"a": 4.483, "b": 9.458, "c": 11.921, "beta": 107.48}, "sites": [["As", "4e", 0.053, 0.1288, 0.2785], ["As", "4e", 0.2881, 0.673, 0.9833], ["Se", "4e", 0.1802, 0.0825, 0.6633], ["S", "4e", 0.0602, 0.7044, 0.5987], ["S", "4e", 0.3688, 0.6313, 0.3831]], "relaxed_in": "r²SCAN+rVV10", "starting_structure": "a calculated one from the Alexandria database"}, "ground_state": {"method": "r²SCAN+rVV10", "program": "our DFT code", "energy_above_hull_meV_per_atom": 20, "magnetic_order": "none"}, "notes_on_the_results": {"notes": ["Aligned by the mean electrostatic potential, HSE06's valence-band top lies 0.31 eV below r²SCAN+rVV10's, and its conduction-band bottom 0.25 eV above r²SCAN+rVV10's, whose gap is 1.23 eV with the supercell's settings. Unless it is said below, a deep level stays put while those edges move, so its depth changes by that edge's shift.", "The level (+1/−1) takes more than one electron at once (negative U), and there the charge 0 lies 0.10 eV higher. The level (−1/−3) takes more than one electron at once (negative U), and there the charge −2 lies 0.21 eV higher.", "At a charge of −3, its 2 nearest S (at first 2.26 to 2.29 Å away) move about 0.2 Å outwards, and its nearest Se (at first 2.45 Å away) moves about 0.25 Å inwards. At a charge of −1, one S atom nearby moves 1.3 Å, and then has 1 Se at 2.20 Å and 1 As at 2.27 Å, while one other S atom moves 0.7 Å. At a charge of +1, one Se atom nearby moves 2.2 Å, into the empty site, and then has 2 S at 2.19 to 2.27 Å.", "These energies put the crystal 12 meV per atom above its competing phases of other formulas, which is within the functional's error, so it is taken as level with them, which narrows the chemical potentials' range or fixes them.", "At a charge of 0 the defect can capture an electron from the conduction-band bottom, which frees 0.98 eV. The atoms then rearrange, by 23.5 amu^½ Å in mass-weighted distance, and give 0.68 eV to phonons, so the emission peaks at 0.30 eV. Of that relaxation, 0.09 eV is the correction for the cell's size, mostly for the ions' polarisation beyond it. The motion and its forces are only those within the cell. An atom moves by 1.5 Å or more, so that distance is too long if a like site lies nearer. By the forces that set off that motion, the phonons' mean energy is 11 meV, and so the Huang–Rhys factor is 65. That makes the band 0.20 eV wide at half its height in the cold, and 0.44 eV at 300 K. The two states' parabolas cross 0.03 eV up, which is the classical barrier to capture without light. Any error in HSE06's gap passes into these energies. This capture is at the level (0/−1), 0.81 eV above the valence-band top and 0.98 eV below the conduction-band bottom. That isn't among the levels above, since the state at a charge of 0 misses being stable by 0.10 eV where it comes nearest. In that state, with one unpaired electron and 62% of the atoms' spin on one As, one Se atom nearby moves 2.2 Å, into the empty site, and then has 2 S at 2.18 to 2.28 Å. One pair of parabolas doesn't describe so long a move, so the phonons' energy, the Huang–Rhys factor and the barrier can't be trusted. By these energies so much of what the capture frees goes to phonons that it would hardly give light, so its peak and width are only for information. In our tests in GaN, this method's emission peaks were 0.15 to 0.9 eV too low.", "At a charge of −1 or above, the vacancy's holes can bond the anions around it in many ways. So further starting structures brought those anions together, or moved one towards the empty site. The most promising new structures, if any, were also relaxed in r²SCAN+rVV10, and count where it finds them clearly lower. A still lower one isn't ruled out. That near the conduction-band bottom, and at so high a charge, (−1/−3) may not lie in the gap at all, given the error of the correction for the cell's size.", "With the Fermi level less than 0.02 eV below the conduction-band bottom its energy is below zero, so it would form until it had pushed the Fermi level back.", "At a charge of +3 and +2, where it isn't stable, the last carriers may be the band's own, which only so small a cell holds near the defect. The level (−1/−3) lies inside r²SCAN's own conduction band, and would leave the gap if it moved with that edge to HSE06's. Only the nearest neighbours are listed, so longer bonds may be left out.", "The remaining notes are on the crystal's structure and ground state.", "The crystal lies 20 meV per atom above another structure of this formula, one from our own calculations in space group P2_1/c too but with its atoms arranged differently."]}, "run_times": {"this_property": ["Our DFT code, r²SCAN single point, 2 runs (20 atoms): 12 s (20 k-points) and 32 s (84 k-points) on 4 vCPUs (Intel Xeon 6975P-C).", "Our DFT code, r²SCAN single point with band energies, 2 runs (20 atoms, 20 k-points): 24 s (bands at 19 k-points) and 32 s (bands at 63 k-points) on 4 vCPUs.", "Our DFT code, r²SCAN single point with band energies (20 atoms, 48 k-points, bands at 4 k-points): 7 s on 16 vCPUs (AMD EPYC).", "Our DFT code, HSE06 single point with band energies (20 atoms, 45 k-points, bands at 2 k-points): 4.6 min on 32 vCPUs (AMD EPYC).", "Our DFT code, r²SCAN DFPT Γ-point phonons, permittivity and Born charges with their ground state (20 atoms, 48 k-points, further k-points of its own for the field's response): 8 s on one H100 GPU.", "pydefect, finite-size charge corrections, 44 runs: 2 to 4 s each on 4 vCPUs, summing to 92 s.", "Its runs, timed or not, include those on the perfect crystal, and any on an element, but not those behind its hull of competing phases."]}}